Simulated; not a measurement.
{"formula": "Ca3WO6", "space_group": "C2/m", "property": "Seebeck coefficient against doping and temperature", "of": {"carriers": "electrons"}, "method": {"name": "Boltzmann equation at a constant relaxation time, on r²SCAN's bands with spin–orbit coupling", "program": "The DFT code and BoltzTraP2 26.3.1", "known_error": "In our only tests with gaps over 1 eV in r²SCAN, on three oxides and TiCoSb, whose gaps reach 2.2 eV, it fell short of all 14 measured coefficients, typically by a third."}, "notes": ["BoltzTraP2 interpolated the bands from 326 k-points that symmetry leaves distinct, and misses further points near the edges by about 1 meV.", "Each mass is that of one parabolic band with as many electrons and the same conductivity or Seebeck coefficient.", "While one sign of carrier conducts, the coefficient depends on how the relaxation time changes with energy, and not on its length. The second set of values has scattering in proportion to the density of states, which in doped crystals missed measurements by more, nearly always falling short, and sometimes had the wrong sign.", "The highest power factor is sought among the dopings of 10¹⁷ to 10²¹ per cm³ that give the coefficient the carriers' own sign, and leave the Fermi level within 0.5 eV of the gap.", "Doping only moves the Fermi level in the static crystal's bands, which is crude at 10²¹ per cm³. Phonon drag and polarons are left out, and whether the crystal can be so doped or so heated isn't calculated.", "The remaining notes are on the crystal's structure and ground state.", "In a wide-gap oxide of Ti, V, Nb, Ta, Mo or W, the gap in r²SCAN is typically 0 to 15% below the measured edge of absorption, by our tests."], "caution": "Some of these results are doubtful; see the notes after them.", "values": {"net_doping_per_cm3": [1e+18, 1e+19, 1e+20, 1e+21], "seebeck_coefficient_microvolt_per_K": {"300 K": [-626, -428, -237, -78], "600 K": [-716, -517, -321, -139], "900 K": [-763, -565, -367, -176]}, "seebeck_coefficient_with_scattering_by_density_of_states_microvolt_per_K": {"300 K": [-554, -358, -178, -45], "600 K": [-655, -457, -263, -85], "900 K": [-706, -507, -310, -120]}, "seebeck_coefficient_by_axis_microvolt_per_K": {"best conducting": {"300 K": [-631, -433, -241, -77], "600 K": [-714, -515, -318, -133], "900 K": [-757, -559, -361, -168]}, "second": {"300 K": [-626, -428, -237, -76], "600 K": [-713, -515, -318, -135], "900 K": [-758, -560, -362, -170]}, "third": {"300 K": [-578, -380, -188, -118], "600 K": [-753, -556, -367, -236], "900 K": [-841, -643, -447, -262]}}, "conductivity_over_relaxation_time_1e18_per_ohm_m_s": {"300 K": [0.019, 0.19, 1.9, 16], "600 K": [0.016, 0.16, 1.6, 14], "900 K": [0.013, 0.13, 1.2, 11]}, "conductivity_over_relaxation_time_by_axis_1e18_per_ohm_m_s": {"best conducting": {"300 K": [0.036, 0.36, 3.5, 31], "600 K": [0.03, 0.3, 2.9, 26], "900 K": [0.023, 0.23, 2.3, 20]}, "second": {"300 K": [0.018, 0.18, 1.8, 15], "600 K": [0.015, 0.15, 1.5, 13], "900 K": [0.012, 0.12, 1.2, 10]}, "third": {"300 K": [0.0033, 0.033, 0.29, 1.4], "600 K": [0.0024, 0.024, 0.23, 2.3], "900 K": [0.0026, 0.026, 0.26, 2.7]}}, "fermi_level_above_the_conduction_band_bottom_eV": {"300 K": [-0.12, -0.06, 0.01, 0.12], "600 K": [-0.3, -0.18, -0.06, 0.09], "900 K": [-0.52, -0.34, -0.15, 0.05]}, "conductivity_mass_in_electron_masses": {"300 K": [1.5, 1.5, 1.5, 1.8], "600 K": [1.8, 1.8, 1.8, 2.1], "900 K": [2.2, 2.2, 2.3, 2.5]}, "seebeck_mass_in_electron_masses": {"300 K": [2.8, 2.8, 2.8, 2.7], "600 K": [2.8, 2.8, 2.8, 2.8], "900 K": [2.7, 2.7, 2.7, 2.6]}, "highest_power_factor_over_relaxation_time_1e10_W_per_m_K2_s": {"300 K": 13, "600 K": 27, "900 K": 34}, "doping_at_that_power_factor_per_cm3": {"300 K": 3e+20, "600 K": 7e+20, "900 K": 1e+21}, "seebeck_coefficient_at_that_power_factor_microvolt_per_K": {"300 K": -153, "600 K": -164, "900 K": -180}, "gap_of_these_bands_eV": 3.52}, "structure": {"cell": {"a": 9.716, "b": 5.713, "c": 5.663, "beta": 123.69}, "sites": [["Ca", "2a", 0, 0, 0], ["Ca", "4i", 0.2467, 0, 0.7169], ["W", "2d", 0, 0.5, 0.5], ["O", "4i", 0.2813, 0, 0.1568], ["O", "8j", 0.0703, 0.2652, 0.3455]], "relaxed_in": "r²SCAN", "starting_structure": "a calculated one from the Alexandria database"}, "ground_state": {"method": "r²SCAN", "program": "dft", "energy_above_hull_meV_per_atom": 44, "magnetic_order": "none"}, "notes_on_the_results": {"notes": ["The bands have a gap of 3.52 eV, against a gap of 3.55 eV without spin–orbit coupling.", "Within 0.3 eV of their bottom, the conduction bands have minima at the zone-boundary point k = (1, 0, 0) (one valley), at Γ (one valley, 0.01 eV higher), at the zone-boundary point k = (0.5, 0.5, −0.5) (2 valleys, 0.17 eV higher) and at Γ (one valley, 0.30 eV higher). Here k is in the reciprocal axes of the conventional cell. Valleys with a barrier of under 15 meV between them count as one.", "The values without an axis are for grains of all orientations side by side. In so low a symmetry the axes are the conductivity's principal ones, which are found anew at each doping and temperature. It can conduct under 5% as well along the third as it does at best, so the coefficient there is of little use.", "The remaining notes are on the crystal's structure and ground state.", "The crystal lies 44 meV per atom above another structure of this formula, one from the Materials Project in space group R-3.", "Another structure of this formula, a measured one (COD 1563081) in space group P2_1/c, lies 35 meV per atom below the crystal."]}, "run_times": {"this_property": ["r²SCAN+SOC single point with band energies, 3 runs (10 atoms, 4×4×4 k-mesh): from 7 s (bands at 18 k-points) to 42 s (bands at 256 k-points) on 16 vCPUs (Intel Xeon), summing to 72 s.", "BoltzTraP2, band interpolation and Boltzmann transport (10 atoms, 11 bands, 326 irreducible k-points): 8 s on 4 vCPUs (Intel Xeon).", "BoltzTraP2, band interpolation and search for valleys (10 atoms, 11 bands, 326 irreducible k-points): 5 s on 4 vCPUs (Intel Xeon).", "Together these used 20 vCPU-minutes."]}}